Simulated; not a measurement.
{"formula": "Ba3MgTa2O9", "space_group": "P-3m1", "property": "point defect", "of": {"defect": "Mg vacancy"}, "method": {"name": "r²SCAN supercell at one k-point, searched from several starting structures in PBEsol, corrected for its size, and set against HSE06's band edges", "program": "VASP 6.6.1, with our DFT code for the band edges and the permittivity, and pydefect 0.10.1 for the correction"}, "notes": ["Charges from +4 to −2 were calculated, in a supercell of 90 atoms whose images lie 10.0 Å apart. There, at one mean-value k-point, away from Γ, VASP relaxed 42 defect structures with PBEsol, and then, with r²SCAN, the best at each charge that the defect held. A relaxation stops, often at its first step in the second functional, once it is predicted to gain under 4 meV more in the first or 8 meV in the second, and that gain is counted. One that runs out of steps may have up to 50 meV left. The size correction (after Kumagai and Oba) uses a static permittivity of 23 to 30 by axis.", "At a charge of 0 or above, the vacancy's holes can bond the anions around it in many ways. So further starting structures brought those anions together, or moved one towards the empty site. The most promising new structures, if any, were also relaxed in r²SCAN, and count where it finds them clearly lower. A still lower one isn't ruled out.", "Each charge's spin was chosen at a k-point that splits degenerate levels, and in PBEsol unless another came close there, so a higher one may be the true one. Only the nearest neighbours are listed, so longer bonds may be left out. In such a compound of Ta, HSE06's gap may be too wide as well as too narrow, and the levels' depths err with it. The edges' error also passes into the formation energies of charged states, and of those with a shallow or localised carrier.", "The remaining notes are on the crystal's structure and ground state.", "In a wide-gap oxide of Ti, V, Nb, Ta, Mo or W, the gap in r²SCAN is typically 0 to 15% below the measured edge of absorption, by our tests."], "caution": "Some of these results are doubtful; see the notes after them.", "values": {"host_band_gap_eV": 4.86, "stable_charges": null, "transition_levels": [{"charges": "0/-2", "above_valence_band_eV": null, "below_conduction_band_eV": null}], "formation_energy_with_fermi_level_at_valence_band_top_eV": {"+4": null, "+3": null, "+2": null, "0": null, "-2": 5.52}, "formation_energy_with_fermi_level_in_mid_gap_eV": 0.67, "growth_for_these_energies": {"favours_the_defect": "most", "chemical_potentials_from_elements_at_0_K_eV": {"Mg": -5.88}, "in_equilibrium_with": ["O₂ gas at 1000 K and 1 bar", "solid Ba₄Ta₂O₉ from the Materials Project", "solid Ba₅Ta₄O₁₅ from the Materials Project"]}, "opposite_growth": {"chemical_potentials_from_elements_at_0_K_eV": {"Mg": -0.51}, "in_equilibrium_with": ["elemental Ta", "solid MgO from the Materials Project", "solid BaO from the Materials Project"], "adds_to_formation_energy_eV": 5.37}}, "structure": {"cell": {"a": 5.781, "c": 7.103}, "sites": [["Ba", "1a", 0, 0, 0], ["Ba", "2d", "1/3", "2/3", 0.3363], ["Mg", "1b", 0, 0, 0.5], ["Ta", "2d", "1/3", "2/3", 0.823], ["O", "3e", 0.5, 0, 0], ["O", "6i", 0.1719, 0.8281, 0.6752]], "relaxed_in": "r²SCAN", "starting_structure": "a measured one from the Crystallography Open Database"}, "ground_state": {"method": "r²SCAN", "program": "our DFT code", "energy_above_hull_meV_per_atom": 0, "magnetic_order": "none"}, "notes_on_the_results": {"notes": ["Aligned by the mean electrostatic potential, HSE06's valence-band top lies 0.75 eV below r²SCAN's, and its conduction-band bottom 0.28 eV above r²SCAN's, whose gap is 3.83 eV with the supercell's settings. These values leave out spin–orbit coupling, which narrows the ground state's gap by 0.09 eV. Unless it is said below, a deep level stays put while those edges move, so its depth changes by that edge's shift.", "The level (0/−2) isn't given: a further hole may well be held like the one before it, but this method can't show how deeply.", "At a charge of −2, its 6 nearest O (at first 2.12 Å away) move about 0.15 Å outwards. At a charge of +2, with two unpaired electrons and 84% of the atoms' spin on two O, one O atom nearby moves 1.1 Å towards the site, and then has 1 O at 1.24 Å, while one other O atom moves 0.8 Å towards the site. At a charge of +3, with one unpaired electron and 84% of the atoms' spin on three O, one O atom nearby moves 1.7 Å towards the site, and then has 2 O at 1.35 to 1.38 Å. At a charge of +4, one O atom nearby moves 2.1 Å, into the empty site, and then has 2 O at 1.42 to 1.49 Å, while one other O atom moves 1.5 Å, and 4 atoms have between them formed 3 O–O bonds of 1.42 to 1.49 Å.", "Where this defect's charge is +4, +3, +2 or +1, an atom has left its site, or a carrier lies some way off, so the defect has no clear centre. The size correction's point charge is then put at whichever of several places, among the defect's parts, makes the correction largest. One point charge describes so extended a defect only roughly, so those energies and their levels are less sure.", "Whether a charge more positive than 0 is stable isn't known, since that turns on an energy that this method can't give.", "These numbers aren't settled, and are only for information. The charges that came out stable are +4, +3, +2 and −2. With the Fermi level at the valence-band top, the formation energy came out at 2.92 eV at a charge of +1 and 4.64 eV or less at 0. A bound isn't a run's energy, but that of the next charge with a weakly bound carrier added.", "With the Fermi level at the valence-band top, the formation energy is 4.68 eV at a charge of −1. By these runs that charge is never stable.", "O₂ is taken as no richer than at 1000 K and 1 bar, and all else is at 0 K. With the Fermi level less than 2.10 eV below the conduction-band bottom its energy is below zero, so it would form until it had pushed the Fermi level back.", "At one or more charges, the potentials at the distant atoms, on which the correction for the supercell's size is aligned, disagree among themselves. So that correction is unusually uncertain there, and the values that it's likeliest to spoil aren't given."], "on_the_method": {"known_error": "This sort of defect wasn't checked systematically, but donors' levels deeper than 0.1 eV were 0.4 eV from measured ones on average, and anion vacancies' 0.6 eV; formation energies were 0.5 eV off for Schottky and Frenkel pairs, nearly all in halides, and a like calculation of neutral oxygen vacancies was 0.8 eV off."}}, "run_times": {"this_property": ["Our DFT code, r²SCAN single point (15 atoms, 4×4×4 k-mesh): 9 s on 4 vCPUs (AMD EPYC).", "Our DFT code, HSE06 single point with band energies (15 atoms, 36 k-points, bands at 1 k-point): 26 s on 16 vCPUs (AMD EPYC).", "Our DFT code, r²SCAN single point with band energies (15 atoms, 100 k-points, bands at 4 k-points): 12 s on 4 vCPUs (AMD EPYC).", "Our DFT code, r²SCAN DFPT Γ-point phonons, permittivity and Born charges with their ground state (15 atoms, 4×4×4 k-mesh, further k-points of its own for the field's response): 30 s on 16 vCPUs (AMD EPYC).", "pydefect, finite-size charge corrections, 49 runs: 2 to 4 s each on 4 vCPUs, summing to 1.9 min.", "Its runs, timed or not, include those on the perfect crystal, and any on an element, but not those behind its hull of competing phases."]}}